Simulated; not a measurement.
{"material": "amorphous SiO₂/largely crystalline HfO₂ with an oxide layer of In", "family": "dipole layers between amorphous silica and largely crystalline hafnia", "design": {"dopant": "In", "codopant": null, "share": 50}, "added_cations_1e14_per_cm2": {"In": 7.26}, "method": "Learned potentials made this structure. NEP89 quenched the two films, and PET-MAD relaxed them, and then, with every mass set to 25 u, melted the middle of the stack at 5000 K, held it at 3200 K for 4.5 ps, cooled it to 1400 K in 9 ps and then to 100 K, and relaxed it. r²SCAN at 500 eV (PAW, Γ point, dipole correction) then relaxed it for up to 12 steps, towards 0.12 eV/Å. Atoms tagged 0 stayed where the potentials put them, and those tagged 2 moved as one body. The undoped stacks' and crystalline oxides' values were calculated beforehand in the DFT code, with the same PAW files. A threshold shift is the vacuum step of a blank, which is the same stack with a layer of HfO₂, less this stack's.", "check_against_measurements": "This method missed its check: for six elements, differences between mean shifts were 0.32 V off, where 0.25 was allowed and predicting no change gives 0.44. That supports a large change's direction, and not its size. The other quantities are unchecked. No measured shift was compared for In.", "limits": "There is no silicon channel, gate metal or fixed charge, and the layer was put at the interface by hand. The potentials have no explicit long-range electrostatics. PET-MAD's energies favour large dipoles more than r²SCAN's do, so it probably exaggerates differences between layers. The slab's free faces can set its gap. The melt's height is fixed by an assumed volume for each oxide, which the added thickness mostly repeats.", "note": "This is one small glass. Its step scatters from glass to glass by 0.6 to 1.2 V, depending on the layer, so only the mean of many is a prediction. A state's shares are as the DFT code divides it among the atoms, and another division would give other shares.", "zero_of_the_shifts": "The blank only adds HfO₂ to HfO₂, which should shift nothing, yet its vacuum step lies 0.26 ± 0.05 V from that of the stack with no layer, for an unknown cause. So the zero of these shifts is unsure by about that much, and those from the blank were mostly more negative than the measured ones. This layer's mean shift is negative from the blank and positive from the stack with no layer, so the calculation doesn't show which way it moves a threshold.", "threshold_shift_of_all_cells_V": {"mean": -0.026, "standard_error": 0.066, "cells": 124, "mean_from_the_stack_with_no_layer": 0.25}, "r2SCAN": {"vacuum_step_hafnia_less_silica_eV": -2.12, "slab_gap_eV": 3.111, "highest_filled_state_shares": {"Si": 0.03, "O": 0.96, "Hf": 0.0, "In": 0.01}, "lowest_empty_state_shares": {"Si": 0.03, "O": 0.57, "Hf": 0.05, "In": 0.35}, "threshold_shift_V": 0.099, "largest_force_left_eV_per_angstrom": 0.163, "dopants": {"In": {"effective_coordination_number": 4.7, "oxygen_bond_angstrom": 2.122, "share_of_its_oxygens_on_Si": 0.41, "share_of_its_oxygens_on_Hf": 0.66}}, "Si_O_Si_bridges": 41, "oxygens_on_one_Si": 15, "O_O_bonds": 0}, "structure_from_the_learned_potentials": {"cell_angstrom": [10.5, 10.5, 29.0], "elements": "Si O Si O Si O Si Si O O O Si O Si O O O Si O O O O Si O Si O O O O Si O O O O O O Si Si Si Si Si O O O O O Si O O O O O O O O O Si O O O Si Si O O O Si O Si O O Si Si O O Hf Hf O O Hf O Hf O O O O Hf Hf O Hf O Hf O O Hf O O O O O Hf O Hf O O O O Hf O O O O Hf O O Hf O O Hf Hf O O Hf O Hf Hf O Hf O O O Hf O O O Hf O O O O O O Hf Hf O In O O O In O O In In In O In O O In O In O O O", "tags": "01010000111111011111110110011001001011101000011110000010000101001101001012122112212112211222111221112121111122121111221112221212122122122212122211111111111111111111", "positions_angstrom": [[3.743, 9.258, 7.237], [5.226, 3.414, 10.954], [0.996, 9.025, 6.395], [0.891, 2.345, 10.676], [5.669, 6.847, 7.403], [3.729, 0.395, 7.45], [1.188, 6.043, 6.076], [9.689, 3.949, 5.844], [0.703, 8.374, 13.37], [1.481, 8.492, 10.689], [8.385, 2.27, 15.766], [8.589, 0.291, 9.001], [1.805, 4.241, 12.102], [1.44, 3.853, 10.576], [6.398, 7.084, 8.828], [3.654, 5.365, 13.88], [3.436, 1.613, 10.685], [7.918, 6.422, 15.204], [0.26, 4.724, 9.933], [8.347, 9.064, 8.843], [6.72, 3.535, 13.057], [1.174, 5.504, 14.264], [3.985, 4.706, 6.197], [7.244, 9.271, 12.309], [1.896, 1.094, 10.813], [5.349, 4.508, 5.271], [6.988, 3.467, 7.105], [8.751, 0.39, 10.623], [4.198, 8.37, 20.298], [10.188, 5.199, 8.51], [9.614, 4.097, 7.472], [8.608, 0.628, 13.358], [8.946, 6.193, 8.794], [3.477, 3.138, 6.436], [5.876, 1.458, 15.55], [4.702, 2.614, 8.517], [5.758, 2.556, 12.247], [2.445, 1.806, 16.337], [4.078, 2.924, 9.959], [4.295, 1.884, 7.133], [7.825, 0.267, 11.991], [2.595, 9.152, 6.088], [4.532, 5.652, 7.447], [8.241, 4.316, 5.139], [0.747, 9.041, 8.006], [2.827, 3.958, 9.736], [2.248, 5.446, 13.032], [7.946, 7.254, 10.935], [2.396, 6.812, 12.213], [8.18, 1.117, 6.101], [0.695, 7.567, 5.729], [9.844, 1.242, 8.11], [0.072, 10.287, 5.907], [0.232, 5.026, 5.258], [1.706, 0.212, 9.503], [2.716, 5.594, 5.672], [6.854, 4.629, 5.954], [5.634, 1.477, 6.32], [7.288, 1.22, 8.512], [6.54, 1.216, 11.72], [9.772, 1.103, 6.459], [7.049, 7.661, 12.238], [5.046, 8.304, 6.9], [3.22, 8.6, 8.63], [6.829, 6.592, 16.446], [7.954, 7.446, 9.306], [6.85, 6.189, 6.463], [1.792, 9.139, 9.241], [0.929, 5.877, 7.687], [10.278, 2.436, 5.66], [1.9, 8.398, 12.266], [7.044, 1.832, 7.015], [7.137, 1.204, 19.263], [3.087, 3.144, 21.848], [3.061, 8.974, 16.579], [1.838, 6.636, 23.435], [5.942, 4.89, 23.858], [7.078, 5.222, 19.232], [3.463, 10.223, 19.721], [0.692, 4.887, 23.861], [1.839, 3.138, 23.435], [4.488, 1.435, 20.176], [8.336, 3.137, 21.849], [3.462, 2.012, 17.607], [7.326, 10.049, 16.986], [9.75, 8.386, 22.33], [7.088, 3.138, 23.435], [2.029, 1.079, 19.664], [0.284, 5.021, 18.685], [0.694, 8.387, 23.855], [4.501, 8.39, 22.33], [5.616, 10.14, 22.045], [4.251, 4.843, 20.199], [3.308, 3.023, 19.482], [0.864, 1.841, 16.766], [0.694, 1.388, 23.858], [8.336, 6.641, 21.848], [9.378, 1.506, 20.251], [9.57, 6.739, 18.213], [8.314, 10.153, 19.671], [3.135, 4.892, 23.807], [8.247, 6.742, 19.761], [0.364, 6.635, 22.045], [9.651, 8.379, 20.234], [1.47, 6.604, 19.191], [3.439, 4.761, 17.89], [0.329, 8.378, 18.431], [7.206, 8.426, 19.256], [0.366, 3.138, 22.044], [3.085, 10.138, 21.847], [4.776, 8.559, 15.532], [9.751, 4.886, 22.332], [9.343, 3.366, 18.212], [4.733, 6.984, 18.136], [2.915, 4.902, 15.858], [1.414, 3.562, 19.387], [8.386, 1.392, 23.806], [1.837, 10.137, 23.432], [3.418, 6.622, 19.644], [2.639, 7.051, 15.833], [2.295, 8.946, 18.545], [9.751, 1.389, 22.331], [5.943, 1.388, 23.86], [7.087, 6.639, 23.434], [7.867, 3.163, 19.579], [3.136, 8.388, 23.805], [5.544, 5.118, 17.742], [3.135, 1.39, 23.8], [0.907, 8.733, 16.475], [8.382, 4.89, 23.803], [4.501, 4.89, 22.331], [9.448, 4.959, 20.242], [8.386, 8.389, 23.807], [8.335, 10.14, 21.849], [0.618, 7.342, 15.023], [5.615, 3.139, 22.046], [3.086, 6.639, 21.848], [5.944, 8.391, 23.857], [2.795, 0.334, 15.607], [0.362, 10.137, 22.045], [5.063, 4.557, 15.91], [4.503, 1.388, 22.329], [7.089, 10.139, 23.436], [5.615, 6.64, 22.043], [3.352, 0.544, 13.485], [4.538, 9.941, 17.902], [7.404, 6.975, 13.736], [4.534, 2.083, 13.208], [5.754, 1.213, 17.588], [0.818, 4.842, 16.714], [5.502, 7.296, 12.101], [4.497, 7.361, 13.829], [6.125, 8.416, 17.307], [9.892, 3.509, 16.012], [6.08, 3.214, 18.314], [0.298, 1.638, 18.757], [9.24, 7.293, 15.489], [8.285, 4.841, 15.247], [6.634, 3.368, 15.036], [2.59, 3.008, 15.278], [7.736, 0.411, 15.167], [1.738, 0.295, 12.205], [9.892, 10.162, 18.414], [3.257, 8.973, 13.071]]}, "structure_after_r2SCAN": {"cell_angstrom": [10.5, 10.5, 29.0], "elements": "Si O Si O Si O Si Si O O O Si O Si O O O Si O O O O Si O Si O O O O Si O O O O O O Si Si Si Si Si O O O O O Si O O O O O O O O O Si O O O Si Si O O O Si O Si O O Si Si O O Hf Hf O O Hf O Hf O O O O Hf Hf O Hf O Hf O O Hf O O O O O Hf O Hf O O O O Hf O O O O Hf O O Hf O O Hf Hf O O Hf O Hf Hf O Hf O O O Hf O O O Hf O O O O O O Hf Hf O In O O O In O O In In In O In O O In O In O O O", "tags": "01010000111111011111110110011001001011101000011110000010000101001101001012122112212112211222111221112121111122121111221112221212122122122212122211111111111111111111", "positions_angstrom": [[3.743, 9.258, 7.237], [5.281, 3.642, 10.856], [0.996, 9.025, 6.395], [1.04, 2.442, 10.886], [5.669, 6.847, 7.403], [3.729, 0.395, 7.45], [1.188, 6.043, 6.076], [9.689, 3.949, 5.844], [1.016, 8.754, 13.404], [1.48, 8.706, 10.677], [9.084, 2.989, 15.049], [8.608, 0.305, 8.957], [1.958, 4.646, 11.938], [1.502, 3.957, 10.571], [6.398, 7.084, 8.828], [3.908, 5.641, 13.607], [3.556, 1.712, 10.779], [8.277, 7.137, 15.15], [0.246, 4.684, 9.914], [8.352, 9.103, 8.757], [6.93, 4.065, 12.827], [1.429, 5.885, 14.097], [3.985, 4.706, 6.197], [7.127, 9.587, 12.061], [2.004, 1.169, 10.765], [5.349, 4.508, 5.271], [6.988, 3.467, 7.105], [8.863, 0.467, 10.55], [4.659, 9.286, 20.08], [10.188, 5.199, 8.51], [9.614, 4.097, 7.472], [8.811, 0.654, 13.254], [8.946, 6.193, 8.794], [3.477, 3.138, 6.436], [6.49, 2.237, 15.479], [4.702, 2.614, 8.517], [5.994, 2.962, 12.165], [2.867, 2.333, 16.186], [4.136, 3.017, 9.944], [4.295, 1.884, 7.133], [7.94, 0.488, 11.913], [2.595, 9.152, 6.088], [4.532, 5.652, 7.447], [8.241, 4.316, 5.139], [0.747, 9.041, 8.006], [2.828, 3.941, 9.642], [2.482, 5.85, 12.832], [8.076, 7.465, 10.889], [2.662, 7.28, 12.164], [8.18, 1.117, 6.101], [0.695, 7.567, 5.729], [9.844, 1.242, 8.11], [0.072, 10.287, 5.907], [0.232, 5.026, 5.258], [1.83, 0.356, 9.406], [2.716, 5.594, 5.672], [6.854, 4.629, 5.954], [5.634, 1.477, 6.32], [7.288, 1.22, 8.512], [6.821, 1.638, 11.694], [9.772, 1.103, 6.459], [7.184, 7.967, 12.152], [5.046, 8.304, 6.9], [3.22, 8.6, 8.63], [7.249, 7.365, 16.441], [7.976, 7.49, 9.257], [6.85, 6.189, 6.463], [1.812, 9.238, 9.207], [0.929, 5.877, 7.687], [10.278, 2.436, 5.66], [2.111, 8.9, 12.207], [7.044, 1.832, 7.015], [7.529, 2.085, 19.117], [3.503, 4.04, 21.618], [3.571, 9.472, 16.459], [2.254, 7.532, 23.205], [6.357, 5.786, 23.628], [7.417, 6.076, 19.091], [3.878, 11.131, 19.477], [1.108, 5.783, 23.631], [2.255, 4.034, 23.204], [4.932, 2.336, 19.936], [8.752, 4.033, 21.619], [3.848, 2.542, 17.498], [7.87, 10.861, 17.019], [10.166, 9.282, 22.1], [7.504, 4.034, 23.205], [2.427, 1.987, 19.612], [0.635, 5.854, 18.447], [1.11, 9.283, 23.625], [4.917, 9.286, 22.1], [6.032, 11.036, 21.815], [4.626, 5.776, 19.937], [3.667, 3.882, 19.295], [1.287, 2.534, 16.586], [1.11, 2.284, 23.628], [8.751, 7.537, 21.618], [9.785, 2.369, 20.004], [9.962, 7.574, 18.031], [8.711, 10.996, 19.33], [3.551, 5.788, 23.577], [8.623, 7.588, 19.553], [0.78, 7.531, 21.815], [10.032, 9.252, 20.012], [1.88, 7.387, 18.98], [3.954, 5.224, 17.616], [0.762, 9.185, 18.271], [7.564, 9.242, 19.1], [0.782, 4.035, 21.814], [3.501, 11.034, 21.617], [5.238, 9.228, 15.346], [10.167, 5.782, 22.102], [9.746, 4.193, 17.916], [4.889, 7.822, 17.797], [3.406, 5.409, 15.608], [1.786, 4.413, 19.132], [8.802, 2.288, 23.576], [2.253, 11.033, 23.202], [3.791, 7.584, 19.489], [3.184, 7.571, 15.45], [2.701, 9.782, 18.443], [10.167, 2.285, 22.101], [6.359, 2.284, 23.63], [7.503, 7.535, 23.204], [8.31, 4.032, 19.336], [3.552, 9.284, 23.575], [5.93, 5.925, 17.545], [3.551, 2.286, 23.57], [1.463, 9.137, 16.377], [8.798, 5.786, 23.573], [4.917, 5.786, 22.101], [9.823, 5.782, 20.012], [8.802, 9.285, 23.577], [8.751, 11.036, 21.619], [0.99, 7.707, 15.0], [6.031, 4.035, 21.816], [3.502, 7.535, 21.618], [6.36, 9.287, 23.627], [3.176, 0.845, 15.5], [0.778, 11.033, 21.815], [5.548, 5.421, 15.637], [4.919, 2.284, 22.099], [7.505, 11.035, 23.206], [6.03, 7.536, 21.813], [3.766, 0.836, 13.283], [5.014, 10.675, 17.714], [7.696, 7.547, 13.689], [4.838, 2.459, 13.208], [6.122, 2.037, 17.473], [1.226, 5.71, 16.5], [5.708, 7.384, 12.101], [4.717, 7.736, 13.788], [6.556, 9.244, 17.132], [10.429, 4.245, 15.72], [6.655, 4.067, 17.954], [0.744, 2.465, 18.573], [9.596, 8.009, 15.382], [8.656, 5.56, 15.237], [7.15, 4.104, 14.803], [3.064, 3.526, 15.136], [8.269, 1.126, 15.113], [1.936, 0.26, 12.106], [10.368, 10.986, 18.168], [3.617, 9.34, 12.946]]}, "run_times": ["melt and quench of 2 cells with the learned potential PET-MAD, 64 runs (164 atoms): 2,241 to 4,167 s each on 4 vCPUs (AMD EPYC, Intel Xeon).", "r²SCAN relaxation, 127 runs (164 atoms): 98 to 1,196 s each on 16 vCPUs (AMD EPYC, Intel Xeon).", "HSE06 single point, 4 runs (164 atoms): 420 to 508 s each on 16 vCPUs (AMD EPYC)."]}